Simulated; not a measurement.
{"formula": "Li2MoO4", "space_group": "R-3", "property": "the elastic constants, and the bulk, shear and Young's moduli, in a hybrid", "method": {"name": "small strains in a hybrid, starting from the crystal as relaxed in PBE0", "program": "dft", "run_in": "PBE0", "as_run": ["The DFT code strained the relaxed crystal in PBE0. Its stresses are corrected for a coarse k-mesh by runs of r²SCAN."], "in_general": "The crystal is strained slightly along each independent direction, in the hybrid that relaxed it and its own magnetic order. Each cell's atoms are relaxed on a coarse k-mesh, and r²SCAN's change of stress on a fine one corrects for that, except in a magnetic or correlated insulator, or where a strain nearly closes r²SCAN's gap. The moduli are Hill's means at 0 K. The DFT code relaxes the crystal and each strained cell's atoms, and gives the stresses. Our own scripts combine them and fit the constants."}, "notes": ["The DFT code strained the relaxed crystal in PBE0. Its stresses are corrected for a coarse k-mesh by runs of r²SCAN."], "structure": {"cell": {"a": 14.36, "c": 9.569}, "sites": [["Li", "18f", 0.0176, 0.2109, 0.414], ["Li", "18f", 0.0207, 0.2128, 0.0851], ["Mo", "18f", 0.0171, 0.2131, 0.7496], ["O", "18f", 0.0014, 0.3264, 0.7485], ["O", "18f", 0.0848, 0.2115, 0.5975], ["O", "18f", 0.0861, 0.2127, 0.9015], ["O", "18f", 0.0983, 0.2098, 0.2496]], "relaxed_in": "PBE0", "starting_structure": "a measured one from the Crystallography Open Database"}, "values": {"bulk_modulus_in_GPa": 46, "shear_modulus_in_GPa": 20, "Young's_modulus_in_GPa": 51}, "notes_on_the_results": {"notes": ["Elastic constants in GPa (atoms relaxed under strains of about 1%, x along a and y in the plane of a and b): C₁₁ = 71.0, C₁₂ = 37.9, C₁₃ = 25.2, C₃₃ = 91.9, C₄₄ = 18.1, C₁₄ = 0.4, C₁₅ = −0.2.", "A polycrystal, by Hill's mean: bulk modulus 45.6 GPa, shear modulus 19.6 GPa, Young's modulus 51.5 GPa, Poisson's ratio 0.31.", "Held at the hybrid's lattice and not its own, and with its atoms relaxed, r²SCAN gives a bulk modulus of 44.9 GPa and a shear modulus of 18.5 GPa."]}, "run_times": {"this_calculation": ["r²SCAN relaxation in a fixed cell for the elastic constants, 5 runs (42 atoms, 32 k-points, 5 steps): 19 to 64 s each on 16 vCPUs, summing to 3.2 min.", "PBE0 relaxation in a fixed cell for the elastic constants, 4 runs (42 atoms, 4 k-points): from 21 s (3 steps) to 29 s (4 steps) on 16 vCPUs, summing to 99 s.", "r²SCAN single point for the elastic constants, 4 runs (42 atoms, 4 k-points): 13 s each on 4 vCPUs (Intel Xeon), summing to 52 s.", "r²SCAN single point for the elastic constants, 4 runs (42 atoms, 32 k-points): 10 to 17 s each on 16 vCPUs, summing to 51 s.", "Together these used 95 vCPU-minutes."]}}